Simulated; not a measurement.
{"material": "amorphous Si₅₂Al₃₀B₁₀Ba₈ oxide", "nominal_atomic_percent": {"Al": 11.03, "B": 3.68, "Ba": 2.94, "O": 63.24, "Si": 19.12}, "how_its_cells_were_made": "The learned potential PET-MAD-S 1.6 cooled 6 melts of about 100 atoms (starting temperature 4200 to 4500 K) at 120 K/ps, with its pressure corrected to DFT's, to 45% of their starting temperature, and then to 300 K in a few ps. VASP, in r²SCAN+rVV10 without spin, then relaxed each glass's atoms and volume at 0 K. Springs kept the hot anions from pairing. So fast a quench leaves more disorder than a real glass has, and the composition may really crystallise or unmix.", "cell": "Number 1 of 6. One cell's values scatter about the glass's.", "atoms_in_the_cell": {"Al": 11, "B": 3, "Ba": 3, "O": 62, "Si": 19}, "structure": {"method": "A learned potential's quench, last relaxed in r²SCAN+rVV10 by our DFT code.", "cubic_cell_side_angstrom": 10.907, "positions_angstrom": {"Al": [[5.88, 1.0, 6.43], [9.81, 4.16, 8.76], [5.67, 1.54, 1.27], [10.59, 9.61, 2.55], [7.19, 3.09, 9.78], [0.27, 10.49, 10.77], [10.26, 6.77, 7.11], [1.55, 9.02, 6.54], [2.26, 8.78, 0.49], [3.66, 2.15, 5.19], [9.02, 5.26, 3.46]], "B": [[9.43, 6.79, 9.59], [2.39, 4.28, 5.89], [5.98, 2.54, 3.76]], "Ba": [[1.73, 4.3, 2.75], [7.24, 7.96, 1.84], [8.94, 1.25, 3.57]], "O": [[10.02, 2.55, 6.33], [5.24, 1.65, 4.53], [8.35, 3.09, 8.32], [6.6, 2.1, 2.63], [2.7, 9.33, 7.81], [4.72, 6.05, 4.08], [10.7, 5.94, 3.65], [4.44, 2.73, 1.05], [3.28, 4.92, 0.2], [8.38, 9.24, 7.96], [1.97, 10.17, 10.18], [0.64, 7.39, 6.01], [7.0, 9.9, 10.12], [8.97, 9.94, 2.13], [10.77, 3.89, 0.75], [4.41, 2.01, 6.85], [5.32, 10.78, 1.56], [2.36, 3.48, 7.13], [2.16, 1.35, 4.98], [7.52, 1.66, 6.01], [0.98, 4.21, 5.3], [9.22, 3.58, 2.7], [8.9, 5.72, 1.6], [6.52, 8.19, 5.73], [10.35, 7.34, 8.75], [3.57, 8.83, 1.58], [5.3, 6.68, 10.63], [9.24, 5.47, 9.73], [6.36, 1.54, 10.47], [0.12, 3.05, 9.24], [6.6, 6.97, 8.22], [8.68, 6.98, 6.5], [3.25, 3.76, 4.82], [10.81, 8.44, 3.75], [10.41, 4.97, 7.3], [1.98, 9.64, 5.01], [4.11, 5.9, 8.75], [3.13, 0.04, 3.03], [2.52, 7.33, 10.52], [6.11, 3.81, 4.18], [5.16, 9.2, 3.66], [6.46, 0.76, 8.1], [7.38, 6.05, 3.67], [3.92, 7.97, 5.68], [6.31, 4.5, 9.38], [0.08, 9.75, 7.13], [2.48, 1.05, 8.35], [8.54, 7.7, 10.27], [4.47, 10.59, 9.5], [0.63, 9.24, 1.07], [5.14, 10.38, 6.05], [2.2, 6.84, 3.93], [9.14, 4.55, 5.08], [6.39, 5.6, 6.08], [9.83, 9.97, 9.68], [8.28, 3.33, 0.18], [9.28, 0.75, 7.85], [0.48, 0.14, 3.28], [2.02, 2.66, 0.24], [10.82, 1.2, 0.26], [3.9, 2.98, 9.31], [2.84, 5.63, 6.14]], "Si": [[9.19, 4.19, 1.18], [3.47, 3.31, 10.83], [6.02, 0.2, 9.51], [10.4, 4.07, 5.89], [5.72, 5.96, 9.15], [0.44, 2.66, 10.74], [2.95, 10.49, 8.87], [0.61, 7.16, 4.31], [6.16, 5.38, 4.49], [3.23, 2.44, 7.93], [4.28, 9.96, 2.48], [3.45, 6.57, 5.0], [3.69, 6.29, 10.29], [1.88, 0.04, 4.11], [7.1, 6.96, 6.64], [8.68, 2.01, 7.08], [9.74, 10.16, 7.95], [8.31, 9.14, 9.58], [5.16, 8.98, 5.31]]}}, "density": {"method": "The volume that VASP's r²SCAN+rVV10 gave after the learned potential's quench.", "known_error": "It was 4% from the measured density (root mean square) in 45 oxide glasses and dense films.", "g_per_cm3": 2.9}, "thermal_conductivity": {"method": "Calculated by the harmonic theory of Allen and Feldman, in r²SCAN+rVV10 without spin, by our plane-wave PAW DFT code. That relaxed the cell's atoms again at its volume, to 0.003 eV/Å, and found its force constants by perturbation theory, at 500 eV and Γ. They were interpolated to 4×4×4 wavevectors, with the long-ranged forces of the Born charges. A mode's diffusivity sums its couplings to the others by the heat flux, and we gave that sum's delta function a Gaussian's standard deviation of 1.5 meV, which is four spacings of the lower half of the modes. The modes have Bose–Einstein statistics, and the structure is frozen at every temperature. Anharmonicity, the long free paths of sound waves, any electrons' heat and a film's interfaces are left out.", "known_error": "It usually reads low, and it failed its check on films. For about 55 bulk oxide glasses at room temperature, it gave a median 0.8 of the measured value, and 0.65 to 1.1 for eight in ten. About a quarter of those were measured as diffusivities, which we multiplied by our own heat capacities. For 19 oxide and nitride films the median was 0.8 too, but that range was 0.5 to 1.6, and it predicted the changes between one laboratory's films no better than assuming none. In–Zn and In–Ga–Zn oxides read 0.45 to 0.75, and no oxide of Hf or Zr could be checked. Other temperatures are nearly unchecked, and the cold values can be much lower still, as Si₃N₄'s was at 100 K.", "at_300_k_w_per_m_k": 0.887, "along_x_y_and_z_at_300_k_w_per_m_k": [0.887, 0.935, 0.839], "by_temperature_w_per_m_k": {"100 K": 0.422, "150 K": 0.601, "200 K": 0.727, "250 K": 0.819, "300 K": 0.887, "400 K": 0.978, "500 K": 1.03, "600 K": 1.07}}, "dielectric_response": {"method": "Perturbation theory in r²SCAN+rVV10 by our DFT code, on a shifted 2×2×2 mesh, with the ions' part from the harmonic modes at Γ. One soft mode can dominate that part in a cell.", "known_error": "These weren't themselves checked against measurements. In 356 oxide cells both constants were a median 2% above those of a method in VASP, whose static constant erred by about 25% against measured oxides. That one was 1.6 to 1.8 times too high for five of nine films with much La or Zr, and only 0.4 to 0.6 of the four highest measured constants, those of Nb₂O₅, SrTa₂O₆, LaLuO₃ and a bismuth borate.", "electronic_dielectric_constant": 2.49, "static_dielectric_constant": 6.58, "mean_born_charges_e": {"Al": 2.74, "B": 2.3, "Ba": 2.62, "O": -1.7, "Si": 3.17}}, "run_times": ["r²SCAN+rVV10 relaxation, perturbation theory with a field and Allen–Feldman sums in our DFT code (98 atoms): 390 s on 16 vCPUs (AMD EPYC)."]}